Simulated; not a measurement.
{"formula": "CsB3O5", "space_group": "P2_12_12_1", "property": "effective masses", "method": {"name": "r²SCAN without spin–orbit coupling or phonons, as the bare bands' conductivity masses, averaged over each edge's carriers at 300 K", "program": "The DFT code and BoltzTraP2 26.3.1", "known_error": "We have no test on bands as narrow as its holes', whose masses depend strongly on the functional, and whose real carriers often hop as small polarons, while in our tests the electrons' masses of 12 semiconductors were 8% off HSE06's."}, "notes": ["A carrier's mass is the harmonic mean over directions.", "The distance to the next band is the least at one k-point, among the states within 0.1 eV of the edge.", "Coordinates of k are in the reciprocal axes of the conventional cell.", "The remaining notes are on the crystal's structure and ground state.", "The gap in r²SCAN is typically 20 to 30% too narrow, by our tests."], "caution": "Some of these results are doubtful; see the notes after them.", "structure": {"cell": {"a": 6.047, "b": 8.48, "c": 9.599}, "sites": [["Cs", "4a", 0.0072, 0.2359, 0.1326], ["B", "4a", 0.0306, 0.9255, 0.8038], ["B", "4a", 0.071, 0.1472, 0.6445], ["B", "4a", 0.2364, 0.6275, 0.033], ["O", "4a", 0.0447, 0.7697, 0.7745], ["O", "4a", 0.0891, 0.5619, 0.944], ["O", "4a", 0.1277, 0.4804, 0.6026], ["O", "4a", 0.1682, 0.03, 0.7387], ["O", "4a", 0.2502, 0.2159, 0.5608]], "relaxed_in": "r²SCAN", "starting_structure": "a measured one from the Crystallography Open Database"}, "values": {"electron_mass_mₑ": 0.56, "electron_masses_by_direction_mₑ": {"along c": 0.52, "along b": 0.56, "along a": 0.6}, "electron_density_of_states_mass_mₑ": 0.55, "effective_density_of_conduction_states_at_300_K_per_cm3": 1e+19, "conduction_bottom_at": "Γ", "distance_to_the_next_conduction_band_eV": 0.96, "hole_mass_mₑ": 11, "hole_masses_by_direction_mₑ": {"along a": 9.0, "along c": 12, "along b": 14}, "hole_density_of_states_mass_mₑ": 10, "effective_density_of_valence_states_at_300_K_per_cm3": 8.5e+20, "valence_top_at": "near k = (0, 0.23, 0)", "distance_to_the_next_valence_band_eV": 0.0}, "ground_state": {"method": "r²SCAN", "program": "dft", "energy_above_hull_meV_per_atom": 0, "magnetic_order": "none"}, "notes_on_the_results": {"notes": ["HSE06 puts the valence top at zone-boundary point k = (0, 0.5, 0), so the holes' masses may differ from these."]}, "run_times": {"this_property": ["r²SCAN single point with band energies, 5 runs (36 atoms, 24 k-points): from 23 s (bands at 30 k-points) to 97 s (bands at 320 k-points) on 16 vCPUs (AMD EPYC), summing to 4.9 min.", "r²SCAN single point with band energies (36 atoms, 24 k-points, bands at 1 k-point): 22 s on 4 vCPUs (AMD EPYC).", "BoltzTraP2, band interpolation and Boltzmann transport (36 atoms, 9 bands, 238 irreducible k-points): 5 s on 4 vCPUs (AMD EPYC).", "Together these used 81 vCPU-minutes."]}}